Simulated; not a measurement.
{"formula": "YSF", "space_group": "P4/nmm", "property": "point defect", "of": {"defect": "Cl on S's site"}, "method": {"name": "HSE06 supercell at one k-point, with the atoms held where r²SCAN left them after a search in PBEsol, and corrected for its size", "program": "VASP 6.6.1, with our DFT code for the band gap and the permittivities, and pydefect 0.10.1 for the correction", "known_error": "Twenty donors' levels were 0.13 eV from measured ones on average, but the eight deeper than 0.1 eV were 0.3 off and the worst 1.2."}, "notes": ["Charges from +1 to −1 were calculated, in a supercell of 48 atoms whose images lie 10.2 Å apart. There, at one mean-value k-point, away from Γ, VASP relaxed ten defect structures with PBEsol, and then, with r²SCAN, the best at each charge that the defect held. A relaxation stops, often at its first step in the second functional, once it is predicted to gain under 4 meV more in the first or 8 meV in the second, and that gain is counted. One that runs out of steps may have up to 50 meV left. The size correction (after Kumagai and Oba) uses a static permittivity of 14.4 to 16.1 by axis.", "Only the nearest neighbours are listed, so longer bonds may be left out.", "A shallow level's depth isn't the hybrid's own, since the model takes its mass and permittivity from the study in r²SCAN.", "The remaining notes are on the crystal's structure and ground state.", "The gap in r²SCAN is typically 20 to 30% too narrow, by our tests."], "caution": "Some of these results are doubtful; see the notes after them.", "values": {"host_band_gap_eV": 2.28, "stable_charges": [1, 0], "transition_levels": [{"charges": "+1/0", "above_valence_band_eV": 2.26, "below_conduction_band_eV": 0.02, "kind": "shallow donor"}]}, "structure": {"origin_choice": 2, "cell": {"a": 3.777, "c": 6.822}, "sites": [["Y", "2c", 0.25, 0.25, 0.227], ["S", "2c", 0.25, 0.25, 0.6457], ["F", "2a", 0.75, 0.25, 0]], "relaxed_in": "r²SCAN", "starting_structure": "a calculated one from the Materials Project"}, "ground_state": {"method": "r²SCAN", "program": "our DFT code", "energy_above_hull_meV_per_atom": 0, "magnetic_order": "none"}, "notes_on_the_results": {"notes": ["VASP then ran HSE06 on two of the defect's structures and on the perfect cell, with the atoms held. Those are the states that were stable in r²SCAN or might become so, and the hybrid hasn't tested any other charge. The valence-band top is the perfect cell's highest level, moved by r²SCAN's step from its k-point to the true top, and the gap of 2.3 eV is HSE06's by our DFT code.", "As the Fermi level rises through the gap, the defect's charge goes from +1 to 0. (+1/0) is shallow: no deeper state of its electron was found, and a hydrogen-like model with a calculated band mass of 0.41 free-electron masses binds it by roughly 0.023 eV. No negative state was found to be stable in the gap.", "Counting from the valence-band top, the study from r²SCAN's energies, in the same gap, has (+1/0) shallow, about 0.023 eV from the conduction-band bottom by a hydrogen-like model.", "At a charge of +1, it has 5 Y at 2.88 to 2.98 Å, 4 F at 3.00 Å and 4 S at 3.31 Å, where S had 5 Y at 2.81 to 2.86 Å, 4 F at 3.07 Å and 4 S at 3.33 Å.", "In HSE06 some of the charge is in a band at a charge of 0, so that state is left out.", "At a charge of −1 the extra electrons spread widely from each of the search's usual starting structures that settled in PBEsol, whose conduction band lies too low. So four distorted starting structures were relaxed again at a k-point where that band lies 0.84 eV higher. None gave a settled structure with those electrons localised in the gap. A DX centre isn't ruled out.", "These further numbers aren't settled. A state at a charge of 0 isn't counted, since some of the charge is in a band. If it is counted, then by HSE06's own states, at +1 and 0, (+1/0) lies 0.57 eV inside the conduction band. The energy of so spread an electron depends on the cell. At its one k-point, the perfect crystal's lowest empty level lies 0.91 eV above the conduction-band bottom, and the electron gains up to 0.17 eV by exchange with itself.", "The remaining notes are on the crystal's structure and ground state.", "Only estimates put some other structures of this formula higher, so one may still be lower. They rest partly on a stored DFT result in our DFT code's r²SCAN, and partly on a structure that a learned potential relaxed, and DFT didn't."]}, "run_times": {"this_property": ["Our DFT code, r²SCAN single point (6 atoms, 100 k-points): 4 s on 4 vCPUs (AMD EPYC).", "Our DFT code, HSE06 single point (6 atoms, 108 k-points): 10 s on 16 vCPUs (AMD EPYC).", "Our DFT code, r²SCAN single point with band energies (6 atoms, 216 k-points, bands at 4 k-points): 6 s on 4 vCPUs (AMD EPYC).", "Our DFT code, r²SCAN DFPT Γ-point phonons, permittivity and Born charges with their ground state (6 atoms, 150 k-points, further k-points of its own for the field's response): 30 s on 4 vCPUs (AMD EPYC).", "pydefect, finite-size charge corrections, 10 runs: 2 to 3 s each on 4 vCPUs (AMD EPYC), summing to 22 s.", "Its runs, timed or not, include those on the perfect crystal, and the semilocal search for the defect's structures."]}}